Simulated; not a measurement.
{"formula": "Hf4Fe2Bi5", "space_group": "P2/m", "property": "relaxed structure and formation energy", "method": {"name": "r²SCAN+rVV10", "program": "our DFT code", "known_error": "On layered crystals in our tests, it missed measured formation enthalpies by 0.08 eV per atom and volumes by 1.9% on average. Its competing phases and elements may have used any of our builds. Put on one zero, their energies agreed within 0.13 meV per atom in nine of ten, but about one magnetic run in fifty ended in another state."}, "notes": ["A learned potential took the relaxation's first steps, and DFT finished it. No distortion of lower symmetry was looked for, except any that an order of spins or orbitals brings, so the crystal may be unstable against one.", "The values with spin–orbit coupling rest on a further run, with no atom moved and the spins started along c. All the others leave it out. In our tests on six compounds, our DFT code and VASP differed by 0.01 eV per atom on average in the coupling's effect on the formation energy.", "The hull is built from a list of measured and predicted phases of these elements, in the same method. Most of those were relaxed by a learned potential and then loosely by DFT, which in a few left the potential's cell as it was.", "In our tests the cohesive energies of 22 transition metals missed by 0.4 eV per atom on average, and a compound carries its elements' errors in proportion.", "Without spin–orbit coupling, which lowers free atoms of Tl, Pb, Bi and Po, the cohesive energy is too high.", "The states at the Fermi level are averaged over about 0.1 eV.", "A label such as Hf1 counts that element's sites, in the structure's order.", "Our list of phases has no other structure of this formula, so none was compared.", "r²SCAN puts the magnetic metals Cr, Fe and Co too low in energy beside many of their compounds, so one that has been made can seem unstable, most of all where that element is among its competing phases. In our tests, the formation energies of CoSb, Co₂P, Zr₂Co, HfCo₂, FeGe, FeSi and Cr₃Si lay about 0.1 to 0.2 eV per atom above measured ones, but those of Pt's alloys with Cr or Fe (CrPt₃, FePt, FePt₃ and Fe₃Pt) lay about as far below.", "r²SCAN+rVV10 can give a metal moments that are too large, or that the real one lacks, and can choose the wrong order."], "structure": {"cell": {"a": 8.509, "b": 3.349, "c": 11.346, "beta": 113.08}, "sites": [["Hf", "2m", 0.0381, 0, 0.7892], ["Hf", "2m", 0.2081, 0, 0.5498], ["Fe", "2n", 0.014, 0.5, 0.6124], ["Bi", "1b", 0, 0.5, 0], ["Bi", "2n", 0.3028, 0.5, 0.3518], ["Bi", "2n", 0.3564, 0.5, 0.8063]], "relaxed_in": "r²SCAN+rVV10", "before_relaxation": {"source": "a calculated one from the Alexandria database", "space_group": "P2/m", "cell": {"a": 8.693, "b": 3.367, "c": 11.517, "beta": 106.21}, "sites": [["Hf", "2m", 0.0059, 0, 0.7752], ["Hf", "2m", 0.193, 0, 0.5383], ["Fe", "2n", 0.0036, 0.5, 0.6108], ["Bi", "1b", 0, 0.5, 0], ["Bi", "2n", 0.3102, 0.5, 0.3454], ["Bi", "2n", 0.3172, 0.5, 0.7809]]}}, "values": {"formation_energy_eV_per_atom": -0.077, "energy_above_hull_meV_per_atom": 162, "cohesive_energy_eV_per_atom": 4.56, "band_gap_eV": 0.0, "states_at_fermi_level_per_eV_per_atom": 0.48, "unenhanced_sommerfeld_coefficient_mJ_per_K2_per_mol_of_atoms": 1.14, "density_g_per_cm3": 10.44, "volume_Å3_per_atom": 27.04, "magnetic_order": "antiferromagnetic", "kind_of_order_is_decided_in_this_method": true, "net_moment_μB_per_formula_unit": 0.0, "formation_energy_with_spin_orbit_eV_per_atom": -0.065, "band_gap_with_spin_orbit_eV": 0.0, "states_at_fermi_level_with_spin_orbit_per_eV_per_atom": 0.53, "dimensions_of_bonding": 2, "is_polar": false, "nearest_neighbours_Å": {"Fe–Fe": 2.47, "Hf–Fe": 2.56, "Fe–Bi": 2.88, "Hf–Bi": 3.04}, "neighbours": {"Hf1": "2 Fe at 2.56 Å (82° apart), 6 Bi (2 at 3.04, 2 at 3.12 and 2 at 3.18 Å) and 4 Hf (2 at 3.35, 1 at 3.54 and 1 at 3.59 Å)", "Hf2": "4 Fe (2 at 2.64 and 2 at 2.65 Å), 4 Bi (2 at 3.15 and 2 at 3.16 Å) and 5 Hf at 3.27 to 3.59 Å", "Fe": "1 Fe at 2.47 Å, 6 Hf (2 at 2.56, 2 at 2.64 and 2 at 2.65 Å) and 2 Bi at 2.88 Å", "Bi1": "4 Hf at 3.04 Å and 2 Bi at 3.35 Å", "Bi2": "1 Fe at 2.88 Å, 4 Hf (2 at 3.15 and 2 at 3.18 Å) and 2 Bi at 3.35 Å", "Bi3": "1 Fe at 2.88 Å, 4 Hf (2 at 3.12 and 2 at 3.16 Å) and 2 Bi at 3.35 Å"}, "lowest_mixture_of_other_formulas": [{"formula": "HfBi2", "space_group": "I4/mcm", "share_of_atoms": 0.506, "formation_energy_eV_per_atom": -0.211, "structure_is_from": "Alexandria"}, {"formula": "HfFe2", "space_group": "Fd-3m", "share_of_atoms": 0.273, "formation_energy_eV_per_atom": -0.264, "structure_is_from": "the Materials Project"}, {"formula": "Hf8Bi9", "space_group": "P4/nmm", "share_of_atoms": 0.221, "formation_energy_eV_per_atom": -0.273, "structure_is_by_analogy": true}], "energy_above_that_mixture_meV_per_atom": 162}, "notes_on_the_results": {"notes": ["The strongest bonds, judged by their lengths, form layers, and the shortest contact between those is Bi–Bi at 3.70 Å.", "The formation energy is relative to hcp Hf, ferromagnetic bcc Fe and rhombohedral Bi."]}, "run_times": {"relaxation_and_ground_state": ["The learned potential PET-OMat, first guess at the structure, which DFT may not use (11 atoms): 9 s on 4 vCPUs (Intel Xeon).", "Our DFT code, r²SCAN+rVV10 single point (11 atoms, 30 k-points, spin-polarised): 36 s on 4 vCPUs (Intel Xeon).", "Our DFT code, r²SCAN+rVV10 single point, 30 runs (light settings): from 8 s (11 atoms, 144 k-points) to 2.1 min (22 atoms, 72 k-points, spin-polarised) on 16 vCPUs, summing to 23 min.", "Our DFT code, r²SCAN+rVV10 relaxation, 7 runs (spin-polarised): from 57 s (22 atoms, 72 k-points, 2 steps) to 2.7 min (11 atoms, 320 k-points, 5 steps) on 16 vCPUs (Intel Xeon), summing to 13 min.", "Our DFT code, r²SCAN+rVV10 single point, 2 runs (22 atoms, 72 k-points, spin-polarised, light settings): 77 s to 3.4 min each on 16 vCPUs (Intel Xeon).", "Our DFT code, r²SCAN+rVV10 single point with band energies (22 atoms, 180 k-points, bands at 140 k-points, spin-polarised): 95 s on 16 vCPUs (AMD EPYC).", "Our DFT code, r²SCAN+rVV10 single point with density of states (22 atoms, 30 k-points, 240-point k-mesh for the density of states, spin-polarised): 53 s on 16 vCPUs (Intel Xeon).", "Our DFT code, r²SCAN+rVV10+SOC single point with density of states (22 atoms, 30 k-points, 240-point k-mesh for the density of states): 5.0 min on 16 vCPUs (Intel Xeon).", "Together these used 13 vCPU-hours."]}}